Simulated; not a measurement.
{"material": "amorphous SiO₂/largely crystalline HfO₂ with an oxide layer of 75% Sr and 25% La", "family": "dipole layers between amorphous silica and largely crystalline hafnia", "design": {"dopant": "La", "codopant": "Sr", "share": 75}, "added_cations_1e14_per_cm2": {"La": 1.81, "Sr": 5.44}, "method": "Learned potentials made this structure. NEP89 quenched the two films, and PET-MAD relaxed them, and then, with every mass set to 25 u, melted the middle of the stack at 5000 K, held it at 3200 K for 4.5 ps, cooled it to 1400 K in 9 ps and then to 100 K, and relaxed it. r²SCAN at 500 eV (PAW, Γ point, dipole correction) then relaxed it for up to 12 steps, towards 0.12 eV/Å. Atoms tagged 0 stayed where the potentials put them, and those tagged 2 moved as one body. The undoped stacks' and crystalline oxides' values were calculated beforehand in the DFT code, with the same PAW files. A threshold shift is the vacuum step of a blank, which is the same stack with a layer of HfO₂, less this stack's.", "check_against_measurements": "This method missed its check: for six elements, differences between mean shifts were 0.32 V off, where 0.25 was allowed and predicting no change gives 0.44. That supports a large change's direction, and not its size. The other quantities are unchecked. Measured with Sr alone, in other stacks: the most negative of five caps of unknown dose (Kirsch et al., Applied Physics Letters, 2008), whose shifts were 0.25 to 0.6 V in size (Sivasubramani et al., VLSI Symposium 2007).", "limits": "There is no silicon channel, gate metal or fixed charge, and the layer was put at the interface by hand. The potentials have no explicit long-range electrostatics. PET-MAD's energies favour large dipoles more than r²SCAN's do, so it probably exaggerates differences between layers. The slab's free faces can set its gap. The melt's height is fixed by an assumed volume for each oxide, which the added thickness mostly repeats.", "note": "This is one small glass. Its step scatters from glass to glass by 0.6 to 1.2 V, depending on the layer, so only the mean of many is a prediction. A state's shares are as the DFT code divides it among the atoms, and another division would give other shares.", "zero_of_the_shifts": "The blank only adds HfO₂ to HfO₂, which should shift nothing, yet its vacuum step lies 0.26 ± 0.05 V from that of the stack with no layer, for an unknown cause. So the zero of these shifts is unsure by about that much, and those from the blank were mostly more negative than the measured ones.", "threshold_shift_of_all_cells_V": {"mean": -1.017, "standard_error": 0.077, "cells": 128, "mean_from_the_stack_with_no_layer": -0.752}, "r2SCAN": {"vacuum_step_hafnia_less_silica_eV": 0.336, "slab_gap_eV": 3.607, "highest_filled_state_shares": {"O": 0.95, "Si": 0.0, "Hf": 0.04, "Sr": 0.0, "La": 0.0}, "lowest_empty_state_shares": {"O": 0.61, "Si": 0.37, "Hf": 0.0, "Sr": 0.02, "La": 0.0}, "threshold_shift_V": -1.302, "largest_force_left_eV_per_angstrom": 0.07, "dopants": {"La": {"effective_coordination_number": 5.68, "oxygen_bond_angstrom": 2.385, "share_of_its_oxygens_on_Si": 0.0, "share_of_its_oxygens_on_Hf": 1.0}, "Sr": {"effective_coordination_number": 5.24, "oxygen_bond_angstrom": 2.552, "share_of_its_oxygens_on_Si": 0.57, "share_of_its_oxygens_on_Hf": 0.75}}, "Si_O_Si_bridges": 41, "oxygens_on_one_Si": 15, "O_O_bonds": 0}, "HSE06_on_that_structure": {"vacuum_step_hafnia_less_silica_eV": 0.259, "slab_gap_eV": 4.58}, "structure_from_the_learned_potentials": {"cell_angstrom": [10.5, 10.5, 29.0], "elements": "O Si Si Si O O O Si O O O O O O O Si O O Si Si O O Si O O Si O O Si O Si O Si O Si O O O Si O O O O O Si Si O O O Si O O O O Si O O Si O O O O O Si O Si O Si Si Si O O O O Hf O O O Hf Hf O Hf O Hf Hf O O Hf O O O O Hf O O O O Hf Hf O O O Hf O O Hf O O O O Hf O Hf Hf O O Hf Hf Hf O O O O O O O O O Hf O O Hf Hf Hf Hf O O O O Hf O O O O Sr O O O O O O Sr Sr La Sr O Sr O Sr La O", "tags": "00010101100101010011101101110001011110000001000010010101011110101100010112121211111222221212111212222222112122211212121121221211112122121122211111111111111111111", "positions_angstrom": [[7.743, 0.365, 5.492], [9.655, 6.299, 8.111], [7.18, 1.645, 6.367], [9.055, 6.401, 11.235], [1.966, 5.513, 5.694], [2.871, 3.853, 9.666], [10.245, 7.582, 7.326], [2.755, 9.542, 10.198], [1.462, 10.308, 10.822], [6.762, 8.245, 5.298], [7.498, 1.3, 7.945], [9.575, 0.936, 10.449], [8.402, 5.485, 7.46], [5.931, 9.86, 12.426], [0.429, 5.288, 8.033], [9.008, 1.145, 12.042], [3.124, 0.401, 6.719], [3.268, 7.054, 7.456], [1.195, 6.046, 15.413], [3.514, 4.077, 11.159], [8.01, 5.152, 11.431], [9.973, 4.476, 5.741], [4.45, 7.244, 10.877], [5.59, 8.279, 10.312], [5.882, 6.712, 7.285], [1.323, 5.467, 12.575], [8.907, 10.14, 12.685], [6.944, 10.408, 10.087], [1.796, 0.036, 7.588], [5.55, 1.588, 6.168], [4.544, 6.226, 8.043], [3.041, 8.103, 10.898], [3.195, 3.532, 8.135], [9.237, 6.705, 9.627], [1.407, 2.44, 12.594], [8.109, 1.097, 16.405], [7.653, 1.957, 12.049], [1.057, 1.199, 8.483], [6.973, 10.341, 8.494], [4.412, 6.795, 5.158], [4.245, 4.676, 7.661], [9.366, 8.758, 5.306], [4.045, 2.17, 8.244], [3.052, 2.953, 12.229], [7.913, 9.271, 5.887], [8.308, 4.665, 6.063], [7.144, 5.593, 5.259], [2.264, 9.379, 8.634], [0.051, 6.151, 11.813], [2.872, 6.86, 5.879], [5.365, 10.351, 8.136], [4.504, 6.214, 9.638], [7.734, 9.245, 7.535], [4.132, 10.422, 10.565], [6.051, 6.814, 5.673], [1.102, 2.365, 10.947], [7.751, 3.126, 6.037], [5.643, 9.777, 10.873], [1.621, 4.527, 15.914], [10.087, 6.058, 15.403], [1.705, 6.378, 13.874], [1.903, 3.441, 7.123], [8.204, 7.45, 12.193], [0.908, 4.65, 6.6], [0.897, 3.98, 13.117], [9.252, 10.417, 16.517], [0.64, 10.018, 6.617], [0.274, 8.526, 6.126], [4.538, 0.976, 7.286], [0.656, 1.095, 10.105], [1.712, 7.989, 5.488], [10.198, 1.806, 12.982], [6.894, 4.623, 14.3], [2.191, 5.798, 22.02], [10.213, 2.311, 19.695], [10.164, 2.303, 21.814], [5.91, 9.654, 17.686], [2.192, 9.299, 22.023], [7.418, 3.041, 18.821], [1.618, 4.037, 17.854], [7.785, 4.056, 17.053], [9.94, 5.776, 19.787], [8.83, 4.154, 19.759], [3.658, 9.297, 23.421], [6.322, 0.554, 22.319], [7.437, 2.306, 22.022], [4.91, 5.804, 21.837], [6.322, 7.552, 22.319], [6.1, 3.877, 20.108], [4.953, 0.551, 23.793], [2.582, 2.268, 17.881], [7.768, 4.054, 23.838], [10.193, 9.123, 19.555], [1.196, 9.063, 18.184], [5.409, 5.735, 16.828], [7.435, 9.304, 22.024], [3.464, 0.051, 19.082], [3.658, 2.297, 23.421], [8.914, 2.303, 23.402], [10.207, 7.553, 23.768], [7.766, 0.556, 23.836], [10.163, 5.802, 21.814], [3.657, 5.798, 23.419], [4.909, 9.303, 21.838], [0.956, 7.47, 20.159], [2.173, 0.289, 17.477], [2.51, 7.547, 23.837], [5.744, 2.424, 17.811], [2.51, 4.048, 23.837], [4.953, 7.549, 23.794], [1.078, 0.548, 22.302], [8.469, 1.508, 19.35], [2.074, 7.192, 18.346], [1.078, 4.048, 22.299], [0.616, 0.519, 20.045], [2.509, 0.547, 23.842], [6.101, 4.076, 16.019], [8.914, 5.802, 23.401], [6.101, 0.766, 16.486], [0.963, 3.988, 20.117], [10.208, 4.049, 23.77], [8.971, 7.424, 19.341], [10.205, 0.552, 23.769], [4.953, 4.051, 23.795], [6.125, 7.731, 20.193], [4.91, 2.304, 21.838], [5.921, 0.608, 20.216], [6.127, 10.052, 14.923], [5.138, 9.4, 19.522], [3.917, 7.875, 18.563], [2.192, 2.296, 22.023], [6.751, 6.005, 12.912], [1.077, 7.549, 22.299], [8.914, 9.302, 23.401], [7.445, 9.173, 13.712], [7.437, 5.803, 22.022], [0.442, 5.824, 18.075], [5.113, 4.093, 11.257], [7.768, 7.552, 23.836], [6.322, 4.053, 22.32], [10.163, 9.302, 21.814], [3.408, 10.292, 16.137], [10.451, 2.919, 17.794], [6.85, 7.386, 14.417], [0.606, 9.975, 13.915], [9.111, 9.606, 17.91], [2.021, 1.266, 13.554], [0.287, 0.437, 16.271], [2.645, 5.417, 11.637], [2.072, 7.13, 16.296], [5.411, 2.311, 15.306], [9.719, 3.407, 15.333], [8.503, 7.204, 16.701], [5.191, 5.923, 19.245], [4.618, 8.103, 15.992], [4.996, 6.724, 12.29], [4.455, 1.309, 13.39], [8.904, 9.317, 15.309], [7.02, 3.231, 10.269], [4.185, 2.168, 19.665], [2.99, 5.307, 18.7]]}, "structure_after_r2SCAN": {"cell_angstrom": [10.5, 10.5, 29.0], "elements": "O Si Si Si O O O Si O O O O O O O Si O O Si Si O O Si O O Si O O Si O Si O Si O Si O O O Si O O O O O Si Si O O O Si O O O O Si O O Si O O O O O Si O Si O Si Si Si O O O O Hf O O O Hf Hf O Hf O Hf Hf O O Hf O O O O Hf O O O O Hf Hf O O O Hf O O Hf O O O O Hf O Hf Hf O O Hf Hf Hf O O O O O O O O O Hf O O Hf Hf Hf Hf O O O O Hf O O O O Sr O O O O O O Sr Sr La Sr O Sr O Sr La O", "tags": "00010101100101010011101101110001011110000001000010010101011110101100010112121211111222221212111212222222112122211212121121221211112122121122211111111111111111111", "positions_angstrom": [[7.743, 0.365, 5.492], [9.655, 6.299, 8.111], [7.18, 1.645, 6.367], [9.032, 6.42, 11.202], [1.966, 5.513, 5.694], [2.846, 3.851, 9.65], [10.245, 7.582, 7.326], [2.721, 9.546, 10.201], [1.419, 10.308, 10.808], [6.762, 8.245, 5.298], [7.498, 1.3, 7.945], [9.54, 0.958, 10.392], [8.402, 5.485, 7.46], [5.871, 9.84, 12.386], [0.429, 5.288, 8.033], [8.962, 1.156, 11.986], [3.124, 0.401, 6.719], [3.268, 7.054, 7.456], [1.107, 6.118, 15.292], [3.5, 4.077, 11.142], [8.006, 5.163, 11.405], [9.973, 4.476, 5.741], [4.41, 7.242, 10.871], [5.528, 8.283, 10.264], [5.882, 6.712, 7.285], [1.301, 5.488, 12.499], [8.877, 10.147, 12.598], [6.929, 10.384, 10.079], [1.796, 0.036, 7.588], [5.55, 1.588, 6.168], [4.544, 6.226, 8.043], [3.005, 8.11, 10.9], [3.195, 3.532, 8.135], [9.197, 6.734, 9.593], [1.355, 2.463, 12.549], [8.056, 1.162, 16.255], [7.593, 1.938, 11.992], [1.057, 1.199, 8.483], [6.973, 10.341, 8.494], [4.412, 6.795, 5.158], [4.245, 4.676, 7.661], [9.366, 8.758, 5.306], [4.045, 2.17, 8.244], [3.021, 2.962, 12.208], [7.913, 9.271, 5.887], [8.308, 4.665, 6.063], [7.144, 5.593, 5.259], [2.264, 9.379, 8.634], [0.045, 6.167, 11.713], [2.872, 6.86, 5.879], [5.365, 10.351, 8.136], [4.478, 6.214, 9.63], [7.734, 9.245, 7.535], [4.092, 10.434, 10.538], [6.051, 6.814, 5.673], [1.075, 2.385, 10.898], [7.751, 3.126, 6.037], [5.601, 9.774, 10.837], [1.526, 4.605, 15.793], [10.002, 6.144, 15.23], [1.667, 6.43, 13.769], [1.903, 3.441, 7.123], [8.192, 7.473, 12.146], [0.908, 4.65, 6.6], [0.859, 4.01, 13.036], [9.193, 10.483, 16.402], [0.64, 10.018, 6.617], [0.274, 8.526, 6.126], [4.538, 0.976, 7.286], [0.627, 1.101, 10.09], [1.712, 7.989, 5.488], [10.139, 1.843, 12.909], [6.896, 4.629, 14.236], [2.077, 5.872, 21.88], [10.113, 2.372, 19.558], [10.05, 2.377, 21.673], [5.842, 9.694, 17.555], [2.078, 9.373, 21.883], [7.324, 3.107, 18.735], [1.51, 4.106, 17.73], [7.698, 4.127, 16.97], [9.847, 5.848, 19.652], [8.732, 4.22, 19.64], [3.543, 9.371, 23.28], [6.208, 0.628, 22.178], [7.323, 2.38, 21.881], [4.795, 5.878, 21.696], [6.208, 7.626, 22.178], [5.975, 3.949, 19.979], [4.838, 0.625, 23.653], [2.482, 2.337, 17.718], [7.654, 4.128, 23.697], [10.119, 9.201, 19.424], [1.128, 9.146, 18.058], [5.303, 5.764, 16.687], [7.32, 9.378, 21.883], [3.386, 0.123, 18.908], [3.543, 2.371, 23.28], [8.8, 2.377, 23.261], [10.092, 7.627, 23.628], [7.652, 0.629, 23.696], [10.049, 5.876, 21.673], [3.542, 5.872, 23.278], [4.795, 9.377, 21.697], [0.861, 7.533, 20.016], [2.11, 0.359, 17.31], [2.395, 7.621, 23.696], [5.671, 2.494, 17.668], [2.395, 4.122, 23.696], [4.839, 7.623, 23.653], [0.963, 0.622, 22.161], [8.38, 1.564, 19.208], [1.975, 7.266, 18.212], [0.963, 4.122, 22.158], [0.532, 0.594, 19.911], [2.395, 0.621, 23.701], [6.02, 4.097, 15.934], [8.8, 5.876, 23.26], [6.056, 0.814, 16.382], [0.861, 4.065, 19.958], [10.094, 4.123, 23.629], [8.89, 7.494, 19.201], [10.091, 0.626, 23.629], [4.839, 4.125, 23.654], [6.022, 7.804, 20.052], [4.796, 2.378, 21.697], [5.822, 0.684, 20.065], [6.091, 10.083, 14.838], [5.045, 9.468, 19.385], [3.818, 7.949, 18.42], [2.078, 2.37, 21.882], [6.737, 6.022, 12.885], [0.963, 7.623, 22.158], [8.799, 9.376, 23.261], [7.414, 9.196, 13.654], [7.322, 5.877, 21.881], [0.33, 5.898, 17.918], [5.094, 4.109, 11.211], [7.653, 7.626, 23.695], [6.208, 4.127, 22.179], [10.048, 9.376, 21.673], [3.35, 10.353, 15.968], [10.35, 2.98, 17.652], [6.823, 7.41, 14.364], [0.551, 9.972, 13.856], [9.037, 9.684, 17.791], [1.944, 1.27, 13.49], [0.224, 0.495, 16.15], [2.64, 5.43, 11.584], [1.964, 7.222, 16.163], [5.362, 2.333, 15.178], [9.601, 3.457, 15.242], [8.447, 7.244, 16.622], [5.076, 5.99, 19.12], [4.568, 8.141, 15.888], [4.967, 6.738, 12.279], [4.353, 1.228, 13.388], [8.858, 9.364, 15.211], [7.015, 3.26, 10.254], [4.079, 2.238, 19.526], [2.879, 5.382, 18.565]]}, "run_times": ["melt and quench of 2 cells with the learned potential PET-MAD, 64 runs (161 atoms): 2,054 to 5,359 s each on 4 vCPUs (AMD EPYC, Intel Xeon).", "r²SCAN relaxation, 128 runs (161 atoms): 134 to 1,491 s each on 16 vCPUs (AMD EPYC, Intel Xeon).", "HSE06 single point, 4 runs (161 atoms): 350 to 534 s each on 16 vCPUs (AMD EPYC)."]}